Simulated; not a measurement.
{"formula": "Mn3Cr3O8", "space_group": "C2/m", "property": "electric field gradients and quadrupole couplings", "method": {"name": "r²SCAN+U (U = 1.7 eV on Mn and 1 eV on Cr)", "program": "dft", "known_error": "In our tests on 74 crystals, none a known magnet or with a U, 83 quadrupole couplings lay typically 10% from the measured ones, but small ones can be far off, and in four salts with nearly degenerate d orbitals Fe's Mössbauer splittings were mostly 1.6 to 3 times too large."}, "notes": ["The gradients are for atoms at rest. Vzz is the tensor's principal value of largest size. A coupling is the size of eQVzz/h, for the isotope's tabulated quadrupole moment Q (Stone, IAEA, INDC(NDS)-0833, 2021). A site's number counts its element's sites in the structure's order.", "The remaining notes are on the crystal's structure and ground state.", "In our tests on oxides, the gap in r²SCAN with a U missed measured ones by 0.5 eV on average, and was about as often too wide as too narrow.", "r²SCAN+U can choose the wrong magnetic order, or give one to a crystal that really has none."], "caution": "Some of these results are doubtful; see the notes after them.", "values": {"sites": {"Mn1": {"Vzz_1e21_V_per_m2": -4.89, "asymmetry": 0.55, "Vzz_axis": "towards a neighbouring O", "isotope": "55Mn", "quadrupole_coupling_size_MHz": 39.1, "highest_NQR_line_MHz": 11.1}, "Mn2": {"Vzz_1e21_V_per_m2": -1.43, "asymmetry": 0.94, "Vzz_axis": "towards a neighbouring O", "isotope": "55Mn", "quadrupole_coupling_size_MHz": 11.4, "highest_NQR_line_MHz": 3.04}, "Cr1": {"Vzz_1e21_V_per_m2": -1.5, "asymmetry": 0.54, "isotope": "53Cr", "quadrupole_coupling_size_MHz": 5.43, "highest_NQR_line_MHz": 2.85}, "Cr2": {"Vzz_1e21_V_per_m2": -2.61, "asymmetry": 0.58, "isotope": "53Cr", "quadrupole_coupling_size_MHz": 9.46, "highest_NQR_line_MHz": 4.99}, "O1": {"Vzz_1e21_V_per_m2": 0.65, "asymmetry": 0.87, "isotope": "17O", "quadrupole_coupling_size_MHz": 0.404, "highest_NQR_line_MHz": 0.109}, "O2": {"Vzz_1e21_V_per_m2": -2.27, "asymmetry": 0.11, "isotope": "17O", "quadrupole_coupling_size_MHz": 1.4, "highest_NQR_line_MHz": 0.42}, "O3": {"Vzz_1e21_V_per_m2": 1.5, "asymmetry": 0.31, "isotope": "17O", "quadrupole_coupling_size_MHz": 0.926, "highest_NQR_line_MHz": 0.273}}}, "structure": {"cell": {"a": 10.538, "b": 5.945, "c": 5.922, "beta": 124.95}, "sites": [["Mn", "2a", 0, 0, 0], ["Mn", "4i", 0.3784, 0, 0.6323], ["Cr", "2c", 0, 0, 0.5], ["Cr", "4e", 0.25, 0.25, 0], ["O", "4i", 0.2319, 0, 0.7546], ["O", "4i", 0.2518, 0, 0.2224], ["O", "8j", 0.0177, 0.2212, 0.773]], "relaxed_in": "r²SCAN+U (U = 1.7 eV on Mn and 1 eV on Cr)", "starting_structure": "a calculated one from the Materials Project"}, "ground_state": {"method": "r²SCAN+U", "program": "dft", "energy_above_hull_meV_per_atom": 9, "magnetic_order": "antiferromagnetic"}, "notes_on_the_results": {"notes": ["By Löwdin's projections, Mn1's d orbitals hold 5.05 electrons, and dxy + dx²−y² − (dxz + dyz)/2 − dz² is −0.38, with z along the axis of Vzz; Mn2's d orbitals hold 5.23 electrons, and dxy + dx²−y² − (dxz + dyz)/2 − dz² is −0.02, with z along the axis of Vzz. These counts move charge from anions to cations, so they compare only between sites with like neighbours, and to about 0.03 electron. A positive imbalance makes Vzz more positive, but uneven p orbitals, which aren't counted, often outweigh it.", "The gradients are those of the magnetic state, whose order, uneven filling of the orbitals or slight distortion can give a site a gradient or an asymmetry that the structure's symmetry forbids. Where it makes a site's atoms differ, the largest is given. Vzz runs from +1.06 to +1.50 at O3. An NQR line leaves out the hyperfine field of that order, which would split it.", "Where the asymmetry is near 1, Vzz's sign and axis say little.", "The remaining notes are on the crystal's structure and ground state.", "In rougher runs, whose k-points may differ, another magnetic order has nearly the lowest one's energy, and a gap in r²SCAN+U that is about 0.4 eV narrower.", "In its magnetic order, a distortion shifts atoms by up to 0.01 Å, which is averaged out in the structure that is given.", "The electrons with a U may settle in several states, and this is the lowest that a search found in this cell."]}, "run_times": {"this_property": ["r²SCAN+U single point with electric field gradients (28 atoms, 140 k-points, spin-polarised): 1.8 min on 16 vCPUs (AMD EPYC).", "r²SCAN+U single point (28 atoms, 140 k-points, spin-polarised): 1.7 min on 16 vCPUs (AMD EPYC).", "Together these used 55 vCPU-minutes."]}}